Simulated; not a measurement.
{"formula": "BaHfS3", "space_group": "Pnma", "property": "lattice thermal conductivity", "of": {"temperature_K": 300}, "method": {"name": "the phonons' Boltzmann equation with three-phonon, four-phonon and isotope scattering, and wave-like tunnelling between branches, on forces from r²SCAN", "program": "The DFT code, phono3py 4.13 and FourPhonon 1.3, with our own scripts for the force constants", "known_error": "In our test of r²SCAN near 300 K on 44 crystals that are bonded in three dimensions, it lay typically 13% above single crystals' measured values and 50% above polycrystals', and one in ten was off by a factor of 2."}, "notes": ["The crystal is taken as perfectly ordered, and any mixing of its elements on one kind of site, as in a solid solution, would usually lower the conductivity, and greatly if their masses differ widely.", "The conductivity is a mean over directions, for the perfect lattice as it is at 0 K, whether or not that survives to this temperature.", "The force constants were fitted to the forces in 70 randomly displaced supercells, with Born charges found by perturbation theory with r²SCAN.", "The strongest bonds set the cubic forces' share, which says little of a loosely held atom.", "The carriers' medians are weighted by the heat that each mode carries, and that of the free path needn't be the product of the other two. These medians follow whichever modes still carry the heat, so more scattering can raise them.", "Branches are counted from the lowest at each wavevector.", "The phonons' mesh has 405 wavevectors, and a listed mode's share of the heat is that of all its equivalent wavevectors together. The modes nearest Γ also stand for the longer waves that the mesh misses, so their shares, and those of the lowest frequencies, depend on the mesh.", "Tunnelling between branches is in the conductivity, and is left out of the shares of the heat and of the medians.", "The grains' walls are taken to scatter every phonon. The values by axis within one grain have the bulk crystal's tunnelling.", "An element's sites are numbered in the order in which the structure lists them.", "Wavevectors q are in the reciprocal axes of the conventional cell.", "The values leave out spin–orbit coupling.", "The remaining notes are on the crystal's structure and ground state.", "The gap in r²SCAN is typically 20 to 30% too narrow, by our tests.", "With spin–orbit coupling a gap in r²SCAN is usually too narrow, so it needn't be nearer the real one than the gap without."], "caution": "The crystal's structure or ground state is in some doubt; see the notes after the results.", "values": {"conductivity_W_per_m_K": 1.8, "conductivity_by_axis_W_per_m_K": {"a": 1.9, "b": 1.9, "c": 1.7}, "isotopically_pure_conductivity_W_per_m_K": 1.8, "conductivity_in_100_nm_grains_W_per_m_K": 1.5, "conductivity_by_axis_within_one_100_nm_grain_W_per_m_K": {"a": 1.5, "b": 1.5, "c": 1.4}, "frequency_below_which_heat_is_carried_in_100_nm_grains_cm-1": {"50%": 76, "90%": 143}, "percent_of_heat_by_the_lowest_three_branches_in_100_nm_grains": 38, "lattice_thermal_diffusivity_mm2_per_s": 1.2, "isochoric_heat_capacity_MJ_per_m3_K": 1.57, "heat_carriers": {"median_free_path_nm": 8.7, "median_speed_km_per_s": 2.4, "median_lifetime_ps": 3.8, "percent_of_heat_capacity_that_carries_half_the_heat": 1.8}, "frequency_below_which_heat_is_carried_cm-1": {"50%": 49, "90%": 132}, "percent_of_heat_by_frequency_cm-1": {"0 to 20": 12, "20 to 40": 30, "40 to 60": 12, "60 to 80": 11, "80 to 100": 19, "100 to 120": 5, "120 to 140": 3, "140 to 160": 3, "160 to 180": 2, "over 180": 4}, "percent_of_heat_by_branch": {"1": 18, "2": 14, "3": 18, "4": 1, "5": 1, "6": 1, "7 to 60": 48}, "modes_that_carry_the_most_heat": [{"branch": 3, "at": "q = (1/9, 0, 0)", "equivalent_wavevectors": 2, "frequency_cm-1": 25, "speed_km_per_s": 4.4, "lifetime_ps": 34, "percent_of_heat": 3.0}, {"branch": 3, "at": "q = (0, 1/5, 1/9)", "equivalent_wavevectors": 4, "frequency_cm-1": 41, "speed_km_per_s": 4.5, "lifetime_ps": 16, "percent_of_heat": 3.0}, {"branch": 1, "at": "q = (1/9, 0, 0)", "equivalent_wavevectors": 2, "frequency_cm-1": 14, "speed_km_per_s": 2.5, "lifetime_ps": 97, "percent_of_heat": 2.8}, {"branch": 3, "at": "q = (0, 0, 1/9)", "equivalent_wavevectors": 2, "frequency_cm-1": 23, "speed_km_per_s": 4.2, "lifetime_ps": 35, "percent_of_heat": 2.8}, {"branch": 3, "at": "q = (1/9, 1/5, 0)", "equivalent_wavevectors": 4, "frequency_cm-1": 40, "speed_km_per_s": 3.9, "lifetime_ps": 17, "percent_of_heat": 2.4}, {"branch": 3, "at": "q = (0, 1/5, 0)", "equivalent_wavevectors": 2, "frequency_cm-1": 33, "speed_km_per_s": 4.5, "lifetime_ps": 16, "percent_of_heat": 2.1}, {"branch": 2, "at": "q = (0, 1/5, 0)", "equivalent_wavevectors": 2, "frequency_cm-1": 17, "speed_km_per_s": 2.4, "lifetime_ps": 58, "percent_of_heat": 2.1}, {"branch": 1, "at": "q = (1/9, 1/5, 1/9)", "equivalent_wavevectors": 8, "frequency_cm-1": 23, "speed_km_per_s": 2.1, "lifetime_ps": 27, "percent_of_heat": 1.9}], "heat_capacity_weighted_anharmonic_linewidth_percent_of_frequency": 3.9, "cubic_forces_at_classical_thermal_displacements_percent_of_harmonic": 18, "four_phonon_percent_of_heat_carrying_phonons_scattering": 9, "tunnelling_percent_of_conductivity": 17}, "structure": {"cell": {"a": 7.059, "b": 9.96, "c": 7.012}, "sites": [["Ba", "4c", 0.0412, 0.25, 0.4917], ["Hf", "4a", 0, 0, 0], ["S", "4c", 0.4961, 0.25, 0.5591], ["S", "8d", 0.2144, 0.5308, 0.7147]], "relaxed_in": "r²SCAN", "starting_structure": "a calculated one from the Materials Project"}, "ground_state": {"method": "r²SCAN", "program": "dft", "energy_above_hull_meV_per_atom": 0, "magnetic_order": "none"}, "notes_on_the_results": {"notes": ["The conductivity would be 9% higher without four-phonon scattering, and 1% lower in the relaxation-time approximation.", "Our own correction for the longest sound waves, which phono3py's mesh samples poorly, gives 10% of the conductivity.", "Tunnelling isn't calculated again for the mean values without four-phonon scattering, with one isotope of each element and in grains, but is held at 0.32 W/(m K).", "By the fitted force constants, the lowest optical mode at Γ is 48 cm⁻¹, with 72% of its kinetic energy on Hf and 18% on Ba; and the lowest mode of the waves that double the cell, at q = (1/2, 0, 1/2), is 35 cm⁻¹, with 55% of its kinetic energy on Ba, 30% on Hf and 15% on S (11% on S1). Under 40 cm⁻¹ the fit can be off by tens of cm⁻¹, and can hide a weak instability.", "A separate calculation of its harmonic spectrum, by frozen waves, found no imaginary mode at its own wavevectors.", "The remaining notes are on the crystal's structure and ground state.", "Learned potentials relaxed some other structures of this formula and put them higher, and DFT didn't calculate them, so one may still be lower."]}, "run_times": {"this_property": ["Drawing of randomly displaced supercells: 2 s on 4 vCPUs (AMD EPYC).", "r²SCAN single point, 74 runs: from 14 s (60 atoms, 4 k-points) to 88 s (100 atoms, 12 k-points) on 16 vCPUs, summing to 36 min.", "r²SCAN DFPT permittivity and Born charges with their ground state (20 atoms, 36 k-points, further k-points of its own for the field's response): 2.1 min on 16 vCPUs (AMD EPYC).", "phono3py and FourPhonon, phonon Boltzmann transport with three-phonon scattering and randomly sampled four-phonon processes, after a fit of force constants to given forces (20 atoms, 405 three-phonon q-points): 9.3 min on 16 vCPUs (Intel Xeon).", "Together these used 13 vCPU-hours."]}}